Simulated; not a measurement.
{"formula": "Rb2Ce2ZrSe6", "space_group": "C2/m", "property": "effective masses", "method": {"name": "r²SCAN+rVV10 without spin–orbit coupling or phonons, as the bare bands' conductivity masses, averaged over each edge's carriers at 300 K", "program": "The DFT code and BoltzTraP2 26.3.1", "known_error": "We have no test on magnets or on bands as narrow as its holes', whose masses depend strongly on the functional, and whose real carriers often hop as small polarons."}, "notes": ["A carrier's mass is the harmonic mean over directions.", "The distance to the next band is the least at one k-point, among the states within 0.1 eV of the edge.", "The moments are held in their order, which a real crystal may have lost at 300 K. Another order, even of nearly the same energy, can halve or double a heavy mass.", "Values are capped at 50 mₑ. A heavier mass is only rough, and the interpolation's noise can make it far too light.", "Coordinates of k are in the reciprocal axes of the conventional cell.", "The remaining notes are on the crystal's structure and ground state.", "r²SCAN leaves the 4f electron of trivalent Ce at the Fermi level, which can make an insulator a metal. A partly filled 4f shell has several states in r²SCAN, and a calculation can end in one that is up to 0.1 eV per atom above the lowest.", "Beside the open 4f shell of trivalent Ce, Eu or Yb, the gap in r²SCAN+rVV10 usually opens at the 4f levels, and was 4 to 8 times too narrow in our tests on five oxides.", "r²SCAN+rVV10 can choose the wrong magnetic order, or give one to a crystal that really has none."], "caution": "Some of these results are doubtful; see the notes after them.", "values": {"electron_mass_mₑ": 1.2, "electron_masses_by_direction_mₑ": {"along b": 0.86, "at 20° from the normal to the bc plane": 1.2, "at 13° from [10−1]": 2.4}, "electron_density_of_states_mass_mₑ": 1.3, "effective_density_of_conduction_states_at_300_K_per_cm3": 3.7e+19, "conduction_bottom_at": "zone-boundary point k = (0, 1, 0)", "distance_to_the_next_conduction_band_of_its_spin_eV": 0.16, "hole_mass_mₑ": "over 50", "hole_masses_by_direction_mₑ": {"along b": "over 50", "at 6° from [10−1]": "over 50", "at 3° from [101]": "over 50"}, "hole_density_of_states_mass_mₑ": 33, "effective_density_of_valence_states_at_300_K_per_cm3": 4.7e+21, "valence_top_at": "Γ", "distance_to_the_next_valence_band_of_its_spin_eV": 1.47}, "structure": {"cell": {"a": 7.323, "b": 12.522, "c": 8.382, "beta": 107.46}, "sites": [["Rb", "4g", 0, 0.1726, 0], ["Ce", "4h", 0, 0.3337, 0.5], ["Zr", "2c", 0, 0, 0.5], ["Se", "4i", 0.2384, 0, 0.3054], ["Se", "8j", 0.2223, 0.154, 0.6955]], "relaxed_in": "r²SCAN+rVV10", "starting_structure": "a calculated one from the Alexandria database"}, "ground_state": {"method": "r²SCAN+rVV10", "program": "dft", "energy_above_hull_meV_per_atom": 24, "magnetic_order": "antiferromagnetic", "kind_of_order_is_decided_in_this_method": false}, "notes_on_the_results": {"notes": ["The valence band comes within 0.02 eV of its top at the zone-boundary point k = (0, 1, 0) too.", "Holes, whose edge lies at Γ: 1300 mₑ along b, 1400 at 6° from [10−1] and 2500 at 3° from [101], with a harmonic mean of 1600. Their band comes within 0.02 eV of that edge at the zone-boundary point k = (0, 1, 0), where the gap counts as direct. Their density-of-states mass, with all bands and valleys, is 32.6 mₑ. At the edge's own wavevector, the next band of its spin lies 1.47 eV lower. Among the states within 0.1 eV of the edge, that vertical distance is no smaller.", "HSE06 puts a band edge in another valley, so the masses may differ from these.", "The gap of these bands, 0.61 eV, is well under HSE06's, 2.52, so their edges may be other states than the real ones, or have other shapes.", "The conduction band may be cerium's 4f, which r²SCAN misplaces.", "The remaining notes are on the crystal's structure and ground state.", "The magnetic order is undecided, since the lowest states are too close to rank with confidence.", "The gap depends on the order: in r²SCAN+rVV10 and on the same k-points, another state, with a net moment of 2.0 μB per formula unit, has a gap that is 0.09 eV narrower."]}, "run_times": {"this_property": ["r²SCAN+rVV10 single point with band energies, 5 runs (11 atoms, 100 k-points, spin-polarised): from 3.2 min (bands at 55 k-points) to 5.2 min (bands at 262 k-points) on 16 vCPUs (Intel Xeon), summing to 20 min.", "BoltzTraP2, band interpolation and Boltzmann transport (11 atoms, 8 bands, 472 irreducible k-points): 6 s on 4 vCPUs (Intel Xeon).", "Together these used 5.5 vCPU-hours."]}}